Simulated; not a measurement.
{"formula": "Ba2MgAu3Zn4", "space_group": "P-4m2", "property": "electric field gradients and quadrupole couplings", "method": {"name": "r²SCAN", "program": "dft", "known_error": "These runs use's own PAW data, which differ from the ground state's."}, "notes": ["The gradients are for atoms at rest. Vzz is the tensor's principal value of largest size. A coupling is the size of eQVzz/h, for the isotope's tabulated quadrupole moment Q (Stone, IAEA, INDC(NDS)-0833, 2021). A site's number counts its element's sites in the structure's order.", "Spin–orbit coupling is left out, which can move the gradients at and beside Au. In our tests it moved some heavy elements' by next to nothing, and Bi's in Bi₂Se₃ by over half."], "caution": "Some of these results are doubtful; see the notes after them.", "structure": {"cell": {"a": 4.445, "c": 11.657}, "sites": [["Ba", "2g", 0, 0.5, 0.2599], ["Mg", "1a", 0, 0, 0], ["Au", "1b", 0.5, 0.5, 0], ["Au", "2g", 0, 0.5, 0.625], ["Zn", "1c", 0.5, 0.5, 0.5], ["Zn", "1d", 0, 0, 0.5], ["Zn", "2g", 0, 0.5, 0.862]], "relaxed_in": "r²SCAN", "starting_structure": "a calculated one from the Alexandria database"}, "values": {"sites": {"Ba": {"Vzz_1e21_V_per_m2": 0.47, "asymmetry": 0.12, "isotope": "137Ba", "quadrupole_coupling_size_MHz": 2.67, "highest_NQR_line_MHz": 1.34}, "Mg": {"Vzz_1e21_V_per_m2": -0.74, "asymmetry": 0.0, "isotope": "25Mg", "quadrupole_coupling_size_MHz": 3.54, "highest_NQR_line_MHz": 1.06}, "Au1": {"Vzz_1e21_V_per_m2": -0.94, "asymmetry": 0.0, "Vzz_axis": "along c", "isotope": "197Au", "quadrupole_coupling_size_MHz": 12.4, "highest_NQR_line_MHz": 6.22}, "Au2": {"Vzz_1e21_V_per_m2": -13.6, "asymmetry": 0.28, "Vzz_axis": "along c (towards a neighbouring Zn)", "isotope": "197Au", "quadrupole_coupling_size_MHz": 180, "highest_NQR_line_MHz": 91.4}, "Zn1": {"Vzz_1e21_V_per_m2": null}, "Zn2": {"Vzz_1e21_V_per_m2": 1.44, "asymmetry": 0.0, "isotope": "67Zn", "quadrupole_coupling_size_MHz": 4.24, "highest_NQR_line_MHz": 1.27}, "Zn3": {"Vzz_1e21_V_per_m2": -2.89, "asymmetry": 0.39, "isotope": "67Zn", "quadrupole_coupling_size_MHz": 8.52, "highest_NQR_line_MHz": 2.49}}}, "ground_state": {"method": "r²SCAN", "program": "dft", "energy_above_hull_meV_per_atom": 70, "magnetic_order": "none"}, "notes_on_the_results": {"notes": ["In 10²¹ V/m², Vzz comes out as +0.32 (asymmetry 0.00) at Zn1. That isn't given as a value, since it changes much with the k-points.", "By Löwdin's projections in the DFT code, Au1's d orbitals hold 9.78 electrons, and dxy + dx²−y² − (dxz + dyz)/2 − dz² is +0.01, with z along the axis of Vzz; Au2's d orbitals hold 9.75 electrons, and dxy + dx²−y² − (dxz + dyz)/2 − dz² is −0.01, with z along the axis of Vzz. These counts move charge from anions to cations, so they compare only between sites with like neighbours, and to about 0.03 electron. A positive imbalance makes Vzz more positive, but uneven p orbitals, which aren't counted, often outweigh it.", "The gradient at Au1 and Au2 is less sure than the known error says. Those of linear gold(I) were 11 to 38% too small, and those of square-planar gold(III) up to 1.9 mm/s off, most of all where the measured one is near zero.", "At Ba, Mg, Zn2 and Zn3, a coarser mesh of k-points may change the gradient by up to a quarter, or by 0.04 × 10²¹ V/m² where it is small."]}, "run_times": {"this_property": ["r²SCAN single point with electric field gradients (10 atoms, 1,620 k-points): 2.0 min on 4 vCPUs (Intel Xeon).", "r²SCAN single point with electric field gradients on a coarser k-mesh as a check (10 atoms, 784 k-points): 37 s on 4 vCPUs (Intel Xeon).", "r²SCAN single point (10 atoms, 384 k-points): 46 s on 4 vCPUs (AMD EPYC).", "Together these used 13 vCPU-minutes."]}}